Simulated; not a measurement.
{"formula": "KGdGeS4", "space_group": "P2_1", "property": "surface energy and band edges", "of": {"face": "(0 1 0)", "terminations": ["half a plane of S, with S at 1.19 Å, GeS at 1.58 Å, K at 1.72 Å, Gd at 1.82 Å and 2 S at 3.36 Å beneath it as cut", "half a plane of S, with Gd at 1.58 Å, K at 1.68 Å, GeS at 1.81 Å, S at 2.20 Å and 2 S at 3.36 Å beneath it as cut"]}, "method": {"name": "r²SCAN+rVV10 on a slab", "program": "dft"}, "notes": ["The cut leaves half of one plane on each side, and a face that ends in a whole plane can have very different values.", "The cut breaks 7.6 K–S (3.32 to 3.64 Å) and 5.7 Gd–S (2.84 to 2.97 Å) bonds per nm², for the two new faces together.", "The slab's two sides differ, so its energy and stress are their means, and any pair of numbers is in the order of the terminations.", "The slab is bare and stoichiometric. A learned potential (PET-OMat, with Tb for Gd) chose its cut.", "The remaining notes are on the crystal's structure and ground state.", "The gap in r²SCAN+rVV10 is typically 20 to 30% too narrow, by our tests.", "r²SCAN+rVV10 can choose the wrong magnetic order, or give one to a crystal that really has none."], "caution": "Some of these results are doubtful; see the notes after them.", "values": {"mean_surface_energy_J_per_m2": null, "ionisation_energy_eV": null, "electron_affinity_eV": null}, "structure": {"cell": {"a": 6.497, "b": 6.655, "c": 8.528, "beta": 107.82}, "sites": [["K", "2a", 0.2378, 0, 0.437], ["Gd", "2a", 0.2701, 0.0151, 0.9472], ["Ge", "2a", 0.2788, 0.4811, 0.1794], ["S", "2a", 0.0785, 0.4787, 0.3428], ["S", "2a", 0.0707, 0.4206, 0.9252], ["S", "2a", 0.4726, 0.7418, 0.7749], ["S", "2a", 0.4847, 0.7519, 0.2085]], "relaxed_in": "r²SCAN+rVV10", "starting_structure": "a calculated one from the Materials Project", "slab": {"atoms": 42, "thickness_A": 20.0, "surface_cell": {"a": 6.5, "b": 8.53, "gamma": 72.2}}}, "ground_state": {"method": "r²SCAN+rVV10", "program": "dft", "energy_above_hull_meV_per_atom": 0, "magnetic_order": "antiferromagnetic", "kind_of_order_is_decided_in_this_method": false}, "notes_on_the_results": {"notes": ["As cut, the slab has an electric field inside, from a polar cut or from charge that passes between its sides, and it wasn't relaxed. Another termination of this face needn't have one. Such a field tilts a slab's levels, and makes its energy depend on its thickness. So its figures are unreliable, and none is given as a value.", "The remaining notes are on the crystal's structure and ground state.", "The magnetic order is undecided, since the lowest states are too close to rank with confidence.", "The gap depends on the order: in r²SCAN+rVV10 and on the same k-points, another state, with a net moment of 7.0 μB per formula unit, has a gap that is 0.08 eV narrower."], "on_the_method": {"known_error": "None applies, since it gives no value."}}, "run_times": {"this_property": ["The learned potential PET-OMat, first guess at the structure, which DFT may not use (14 atoms): 8 s on 4 vCPUs (Intel Xeon).", "The learned potential PET-OMat, screening and relaxations of candidate slabs, 5 runs (at most 96 atoms): from 53 s (1 face) to 4.5 min (13 faces) on 16 vCPUs, summing to 10 min.", "r²SCAN+rVV10 relaxation in a fixed cell, 6 runs (spin-polarised, cell with vacuum): from 39 s (42 atoms, 9 k-points, 4 steps) to 5.5 min (112 atoms, 3 k-points, 5 steps) on 16 vCPUs, summing to 13 min.", "r²SCAN+rVV10 single point, 20 runs (spin-polarised): from 9 s (14 atoms, 48 k-points) to 12 min (56 atoms, 45 k-points, cell with vacuum) on 16 vCPUs, summing to 45 min.", "r²SCAN+rVV10 single point with band energies, 4 runs (spin-polarised): from 29 s (14 atoms, 24 k-points, bands at 1 k-point) to 10 min (112 atoms, 4 k-points, bands at 11 k-points, cell with vacuum) on 16 vCPUs (Intel Xeon), summing to 19 min.", "HSE06 single point with band energies (14 atoms, 24 k-points, bands at 1 k-point, spin-polarised): 61 s on 16 vCPUs (Intel Xeon).", "HSE06 single point, 3 runs (spin-polarised, cell with vacuum): from 93 s (28 atoms, 4 k-points) to 9.8 min (70 atoms, 2 k-points) on 16 vCPUs, summing to 13 min.", "Together these used 27 vCPU-hours.", "These runs were for 5 cuts of its faces together."]}}